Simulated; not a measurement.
{"formula": "NiPS4", "space_group": "P-1", "property": "Bader charges", "method": {"name": "r²SCAN+rVV10, with Bader's analysis of the density", "program": "our DFT code", "known_error": "In our tests on over 100 crystals, our DFT code's and VASP's mean charges of an element differed by 0.01 e in the median, and by about 0.3 e at most, in perchlorates, where our DFT code's match a calculation with all the electrons."}, "notes": ["Sites are numbered by element in the order of the structure's list, and are given only where an element's atoms differ by 0.05 e or more.", "A Bader charge is not an oxidation state: in a salt it's usually smaller, and in an alloy it also counts how the atoms share the space.", "Our own script averages the atoms' charges, and gives any maximum of the density on a bond between two like atoms of a non-metal or metalloid to those atoms.", "The remaining notes are on the crystal's structure and ground state.", "r²SCAN's large moments can open a gap in a chalcogenide or pnictide of Fe, Co or Ni that is really a metal, as FeSe is, though a real gap may also be over twice as wide.", "r²SCAN+rVV10 can choose the wrong magnetic order, or give one to a crystal that really has none."], "structure": {"cell": {"a": 5.704, "b": 6.808, "c": 7.842, "alpha": 77.55, "beta": 84.3, "gamma": 77.12}, "sites": [["Ni", "1a", 0, 0, 0], ["Ni", "1h", 0.5, 0.5, 0.5], ["P", "2i", 0.2427, 0.7603, 0.7414], ["S", "2i", 0.0698, 0.2481, 0.1064], ["S", "2i", 0.2142, 0.782, 0.482], ["S", "2i", 0.3251, 1.0005, 0.8202], ["S", "2i", 0.4974, 0.4905, 0.7782]], "relaxed_in": "r²SCAN+rVV10", "starting_structure": "a calculated one from the Alexandria database"}, "values": {"mean_charges_e": {"Ni": 0.75, "P": 1.65, "S": -0.6}, "charges_of_unlike_sites_e": {"S1": -0.56, "S2": -0.65, "S3": -0.62, "S4": -0.58}, "mean_basin_volumes_Å3": {"Ni": 14.7, "P": 10.3, "S": 29.1}}, "ground_state": {"method": "r²SCAN+rVV10", "program": "our DFT code", "energy_above_hull_meV_per_atom": 115, "magnetic_order": "antiferromagnetic"}, "notes_on_the_results": {"notes": ["The basins leave out 2% of the cell, where the density is under 0.001 electrons per bohr³."]}, "run_times": {"this_property": ["Our DFT code, r²SCAN+rVV10 single point with Bader charges (24 atoms, 192 k-points, spin-polarised): 2.5 min on 16 vCPUs (AMD EPYC)."]}}